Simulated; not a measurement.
{"layers_of": "NH3", "formula": "H3N", "series": "Only the coverage changes.", "face": "Co(0001)", "about": "Part of a network of reactions for the thermal atomic layer deposition of Co on itself. The slab was cut from the crystal at rev-vdW-DF2's lattice (a = 2.478, c = 4.003 Å), and is 6.0 Å thick, with its lowest 50% of atoms held. It's a magnet in rev-vdW-DF2, with up to 1.7 μB on an atom, and the learned potentials that proposed its structures take no spin. In rev-vdW-DF2's tests of this slab with Cl, CO and an adatom, a finer k-mesh than the energies' moved an energy of adsorption by up to 0.02 eV (1.2%), a wider cell (where the site was the same) by 0.01 eV (0.7%), and more held layers by 0.02 eV (0.9%), where the percentages are of those energies' mean size. r²SCAN+rVV10 makes the clean slab a stronger magnet than rev-vdW-DF2 does (1.80 μB an atom against 1.67), and can stand apart on it: counted from CH₄ and H₂, it puts a C atom 0.67 eV higher, against at most 0.13 on the pure metals without spin.", "method": "Plane-wave PAW DFT in our DFT code. rev-vdW-DF2 made the structures and vibrations, from starts that learned potentials proposed, and r²SCAN+rVV10, optB88-vdW and RPBE are single points on those structures. optB88-vdW is close kin to rev-vdW-DF2, so their agreement shows little. RPBE has no dispersion, so it binds large fragments too weakly, to the slab and to each other. A star marks what is adsorbed. Energies are electronic, with no zero-point energy unless they say so. PET-MAD ran with D3 dispersion. The slab is Co64, with its lowest 32 atoms held, in a cell of 0.85 nm² by 22.5 Å, with a dipole correction. Its k-mesh is 2×2 shifted for structures and 3×3 shifted for energies, which are extrapolated from a Gaussian smearing of 0.2 eV. Each energy had a search for lower electronic states. rev-vdW-DF2's also tested for a magnet, and the other methods have spin only where it found one. Each layer is the lowest that was found with every copy whole and touching the slab, and with no atom of the slab over about 1.8 Å from its site. It has to repeat with the cell, so an order that doesn't fit is missed. Copies may not come within bonding distance, of about 1.25 single bonds, except by metal, Si or B atoms, or as bare P. Nothing here tests a layer against breaking up, or against a compound of the film.", "known_errors": ["Against 9 binding energies of H, O and small molecules on Ru, Rh and Ir, derived from measurements, the mean absolute error was 0.33 eV (29% of the mean size) in rev-vdW-DF2, 0.49 (43%) in r²SCAN+rVV10, 0.33 (29%) in optB88-vdW and 0.29 (25%) in RPBE. In rev-vdW-DF2, all of them were too strong. RPBE's error is mostly that of NH₃ and two alkanes, which it binds too weakly or not at all. In rev-vdW-DF2, 7 differences between them of over 0.2 eV (0.61 on average) were 25% off, and 100% had the right sign. So rev-vdW-DF2 missed our pass mark (0.2 eV and 25%, with differences under 50% off and 85% right in sign). Trends between faces are barely tested. No measured case had a halogen, a precursor or a large ligand, or was on Mo or a compound.", "Against the 7 densest layers seen in vacuum on Ru and Rh, the mean absolute error was 0.10 of a layer (17% of the mean size) in rev-vdW-DF2, 0.14 (23%) in r²SCAN+rVV10, 0.10 (17%) in optB88-vdW and 0.08 (14%) in RPBE. Ours end where one more molecule binds by under 30 kT, partly at assumed temperatures, and Cl's and Br's were 56% and 31% too dense in rev-vdW-DF2, though slow sticking may limit the measured ones. Against 2 measured falls of binding with coverage on Ru, the mean absolute error was 0.18 eV (41% of the mean size) in rev-vdW-DF2, 0.15 (34%) in r²SCAN+rVV10, 0.18 (40%) in optB88-vdW and 0.07 (16%) in RPBE. So rev-vdW-DF2 met our pass mark (20% in the layers, and 0.2 eV and 50% in the falls). No measured case was of a large ligand, or on Mo or a compound.", "For 42 random fragments and faces, a search twice as long from another seed differed by 0.010 eV a copy on average over 216 counts (4% of their mean change with coverage), and 0.24 at worst, where no atom of the slab had moved by over 0.8 Å. Where one had, it was 0.037 eV a copy on average over 69 counts (11% of their mean change with coverage), and 0.23 at worst.", "In 54 random cases with no spin in the narrower cells, VASP's r²SCAN+rVV10 gave the changes in a copy's mean energy with coverage within 0.011 eV of this program's on average (2.4% of their mean size), and 0.05 eV at worst."], "search": "At each count the learned potential PET-MAD began 80 to 96 relaxations, of ordered and random arrangements and of changes to the lowest. Another learned potential also ranked the lowest, with short anneals. DFT relaxed up to 4 of each count, and a lower one may exist.", "reaction": "NH3(g) → NH3*", "how_to_read": "A further copy's energy is the mean for those added since the row before. Structures have z from the clean slab's highest atom, and leave out H. Distances between copies leave out H. Only the last listed copy vibrates, with everything else still, and it needn't be a typical one.", "clean_face_in_rev-vdW-DF2": {"sides_Å": [[9.91, 0.0], [-4.96, 8.58]], "repeats_of_its_smallest_cell": 16, "work_function_eV": 5.21, "highest_atoms_Å": "Co 0.00 1.43 -1.94; Co -1.24 3.57 -1.94; Co -2.48 5.72 -1.94; Co -3.72 7.87 -1.94; Co 2.48 1.43 -1.94; Co 1.24 3.57 -1.94; Co 0.00 5.72 -1.94; Co -1.24 7.87 -1.94; Co 4.96 1.43 -1.94; Co 3.72 3.57 -1.94; Co 2.48 5.72 -1.94; Co 1.24 7.87 -1.94; Co 7.44 1.43 -1.94; Co 6.20 3.58 -1.94; Co 4.96 5.72 -1.94; Co 3.72 7.87 -1.94; Co 1.24 0.71 0.00; Co 0.00 2.86 0.00; Co -1.24 5.01 0.00; Co -2.48 7.15 0.00; Co 3.72 0.72 0.00; Co 2.47 2.86 0.00; Co 1.24 5.01 0.00; Co 0.00 7.15 0.00; Co 6.19 0.71 0.00; Co 4.95 2.86 0.00; Co 3.72 5.01 0.00; Co 2.48 7.15 0.00; Co 8.67 0.71 0.00; Co 7.43 2.86 0.00; Co 6.19 5.01 0.00; Co 4.95 7.15 0.00"}, "layers": [{"copies": 1, "per_nm²": 1.2, "each_further_copy_eV": {"rev-vdW-DF2": -0.9, "r²SCAN+rVV10": -0.97, "optB88-vdW": -0.9, "RPBE": -0.4, "range": "0.57 eV, 72% of their mean size (0.07 eV without RPBE)", "signs": "agree"}, "in_rev-vdW-DF2": {"copies_by_their_bonds": {"N to 1 Co": 1}, "bonds_to_the_slab_Å": {"N–Co": "2.08"}, "mean_bader_charge_e": 0.1, "work_function_eV": 4.18, "moment_of_the_cell_μB": {"clean": 106.89, "with_it": 106.58}, "largest_move_of_a_slab_atom_Å": 0.14, "the_last_copy's_wavenumbers_cm-1": "17i 103 109 304 550 551 1149 1581 1581 3310 3427 3428", "structure_Å": "N 3.73 5.00 2.22"}}, {"copies": 2, "per_nm²": 2.4, "each_further_copy_eV": {"rev-vdW-DF2": -0.71, "r²SCAN+rVV10": -0.76, "optB88-vdW": -0.71, "RPBE": -0.19, "range": "0.57 eV, 96% of their mean size (0.05 eV without RPBE)", "signs": "agree"}, "mean_of_all_copies_eV": {"rev-vdW-DF2": -0.81, "r²SCAN+rVV10": -0.86, "optB88-vdW": -0.8, "RPBE": -0.3}, "in_rev-vdW-DF2": {"copies_by_their_bonds": {"N to 1 Co": 2}, "bonds_to_the_slab_Å": {"N–Co": "2.09"}, "to_the_nearest_other_copy_Å": "4.47", "mean_bader_charge_e": 0.07, "work_function_eV": 3.43, "moment_of_the_cell_μB": {"clean": 106.89, "with_it": 106.27}, "largest_move_of_a_slab_atom_Å": 0.13, "the_last_copy's_wavenumbers_cm-1": "102 113 135 295 530 532 1108 1575 1579 3294 3416 3424", "structure_Å": "N 6.27 0.75 2.22; N -2.55 7.10 2.22"}}, {"copies": 3, "per_nm²": 3.5, "each_further_copy_eV": {"rev-vdW-DF2": -0.54, "r²SCAN+rVV10": -0.6, "optB88-vdW": -0.53, "RPBE": -0.01, "range": "0.59 eV, 140% of their mean size (0.07 eV without RPBE)", "signs": "too near zero to tell"}, "mean_of_all_copies_eV": {"rev-vdW-DF2": -0.72, "r²SCAN+rVV10": -0.78, "optB88-vdW": -0.71, "RPBE": -0.2}, "in_rev-vdW-DF2": {"copies_by_their_bonds": {"N to 1 Co": 3}, "bonds_to_the_slab_Å": {"N–Co": "2.10"}, "to_the_nearest_other_copy_Å": "4.57 to 4.58", "mean_bader_charge_e": 0.04, "work_function_eV": 2.92, "moment_of_the_cell_μB": {"clean": 106.89, "with_it": 106.02}, "largest_move_of_a_slab_atom_Å": 0.13, "the_last_copy's_wavenumbers_cm-1": "103 110 113 284 503 518 1080 1563 1573 3280 3406 3419", "structure_Å": "N 1.16 4.87 2.22; N 5.13 7.14 2.22; N 6.12 0.86 2.22"}}, {"copies": 4, "per_nm²": 4.7, "each_further_copy_eV": {"rev-vdW-DF2": -0.42, "r²SCAN+rVV10": -0.35, "optB88-vdW": -0.43, "RPBE": 0.1, "range": "0.53 eV, 163% of their mean size (0.08 eV without RPBE)", "signs": "differ, but only by RPBE's"}, "mean_of_all_copies_eV": {"rev-vdW-DF2": -0.64, "r²SCAN+rVV10": -0.67, "optB88-vdW": -0.64, "RPBE": -0.13}, "in_rev-vdW-DF2": {"copies_by_their_bonds": {"N to 1 Co": 4}, "bonds_to_the_slab_Å": {"N–Co": "2.10 to 2.11"}, "to_the_nearest_other_copy_Å": "4.94 to 4.95", "mean_bader_charge_e": -0.01, "work_function_eV": 2.73, "moment_of_the_cell_μB": {"clean": 106.89, "with_it": 105.95}, "largest_move_of_a_slab_atom_Å": 0.12, "the_last_copy's_wavenumbers_cm-1": "99 113 115 282 498 500 1055 1557 1559 3257 3397 3399", "structure_Å": "N 1.24 5.01 2.22; N 3.73 0.72 2.22; N 8.68 0.71 2.22; N 6.20 4.99 2.22"}}, {"copies": 5, "per_nm²": 5.9, "each_further_copy_eV": {"rev-vdW-DF2": -0.03, "r²SCAN+rVV10": -0.16, "optB88-vdW": -0.06, "RPBE": 0.62, "range": "0.78 eV, 359% of their mean size (0.13 eV without RPBE)", "signs": "differ, but only by RPBE's"}, "mean_of_all_copies_eV": {"rev-vdW-DF2": -0.52, "r²SCAN+rVV10": -0.57, "optB88-vdW": -0.53, "RPBE": 0.02}, "in_rev-vdW-DF2": {"copies_by_their_bonds": {"N to 1 Co": 5}, "bonds_to_the_slab_Å": {"N–Co": "2.12 to 2.17"}, "to_the_nearest_other_copy_Å": "3.06 to 3.97", "mean_bader_charge_e": -0.03, "work_function_eV": 2.59, "moment_of_the_cell_μB": {"clean": 106.89, "with_it": 105.8}, "largest_move_of_a_slab_atom_Å": 0.12, "the_last_copy's_wavenumbers_cm-1": "100 121 167 264 467 475 1044 1552 1566 3235 3369 3389", "structure_Å": "N -2.27 6.82 2.24; N 3.79 1.08 2.22; N 7.42 2.69 2.23; N 4.61 7.27 2.22; N 1.40 4.95 2.23"}}, {"copies": 6, "per_nm²": 7.1, "each_further_copy_eV": {"rev-vdW-DF2": 0.07, "r²SCAN+rVV10": -0.01, "optB88-vdW": 0.03, "RPBE": 0.7, "range": "0.71 eV, 351% of their mean size (0.08 eV without RPBE)", "signs": "too near zero to tell"}, "mean_of_all_copies_eV": {"rev-vdW-DF2": -0.42, "r²SCAN+rVV10": -0.48, "optB88-vdW": -0.43, "RPBE": 0.14}, "in_rev-vdW-DF2": {"copies_by_their_bonds": {"N to 1 Co": 6}, "bonds_to_the_slab_Å": {"N–Co": "2.14 to 2.19"}, "to_the_nearest_other_copy_Å": "3.13 to 3.70", "mean_bader_charge_e": -0.06, "work_function_eV": 2.55, "moment_of_the_cell_μB": {"clean": 106.89, "with_it": 105.78}, "largest_move_of_a_slab_atom_Å": 0.13, "the_last_copy's_wavenumbers_cm-1": "123 166 203 221 424 427 1057 1534 1566 3179 3316 3357", "structure_Å": "N 2.90 2.64 2.26; N 5.06 7.10 2.26; N -1.66 5.23 2.25; N 6.09 0.77 2.26; N -0.22 2.42 2.23; N 1.47 5.44 2.23"}}], "denser_layers": "With 7 copies DFT's relaxations left no such layer: a copy rose out of contact with the slab (7 starts). So the last row is where the search ended, and a real layer may saturate before or after it.", "lower_structures": ["In rev-vdW-DF2, with 6 in the cell, a start in which a copy rose out of contact with the slab ended 0.48 eV a cell lower, so that layer is at best metastable."], "whether_the_methods_agree_on_further_copies": {"margin_eV": 0.05, "on_each_member's_sign": {"agree": 2, "disagree": 2, "too_close_to_tell": 2}, "on_each_pair's_order": {"agree": 15, "disagree": 0}}, "at_equilibrium": {"about": "Which of these counts, or none, has the lowest free energy under 10 Pa of NH3 as an ideal gas. Every copy is given the last one's harmonic vibrations, or the nearest row's where that copy isn't bound as most are, with modes under 50 cm⁻¹ raised to that. The entropy of their arrangement is left out, so it's rough, and it says nothing of how fast the layer forms, or of whether it reacts instead.", "°C": [200, 300, 400], "copies": {"rev-vdW-DF2": [0, 0, 0], "r²SCAN+rVV10": [0, 0, 0], "optB88-vdW": [0, 0, 0], "RPBE": [0, 0, 0]}, "the_next_lowest_in_rev-vdW-DF2": ["1, at +0.20 eV a cell", "1, at +0.42 eV a cell", "1, at +0.63 eV a cell"]}, "run_times": ["a search for a fragment's layers with the learned potential PET-MAD (100 atoms): 2,352 s on 16 vCPUs (Intel Xeon).", "anneals by molecular dynamics, and relaxations with a learned potential, and not DFT, 8 runs (68 to 96 atoms): 83 to 153 s each on one shared H100.", "relaxations with a learned potential, and not DFT, 8 runs (68 to 96 atoms): 1 to 7 s each on one shared H100.", "rev-vdW-DF2 relaxation of a slab in our DFT code, 33 runs (64 to 96 atoms): 82 to 1,339 s each on 16 vCPUs (AMD EPYC, Intel Xeon).", "rev-vdW-DF2 single point on a slab in our DFT code, with a search for lower electronic states, 8 runs (64 to 88 atoms): 138 to 387 s each on 16 vCPUs (AMD EPYC, Intel Xeon).", "r²SCAN+rVV10 single point on a slab in our DFT code, with a search for lower electronic states, 7 runs (64 to 88 atoms): 241 to 1,011 s each on 16 vCPUs (AMD EPYC, Intel Xeon).", "optB88-vdW single point on a slab in our DFT code, with a search for lower electronic states, 7 runs (64 to 88 atoms): 147 to 556 s each on 16 vCPUs (AMD EPYC, Intel Xeon).", "RPBE single point on a slab in our DFT code, with a search for lower electronic states, 7 runs (64 to 88 atoms): 110 to 341 s each on 16 vCPUs (AMD EPYC, Intel Xeon).", "rev-vdW-DF2 force constants of an adsorbate by finite differences in our DFT code, 6 runs (68 to 88 atoms): 425 to 1,730 s each on 16 vCPUs (AMD EPYC, Intel Xeon)."]}